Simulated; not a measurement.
{"material": "amorphous Ge₃₂Te₅₀S₁₈", "family": "infrared chalcogenide glasses", "design": {"base": "Te", "second": "S", "second_percent": 18, "third": "Ge", "third_percent": 32, "fourth": null, "fourth_percent": 0}, "nominal_atomic_percent": {"Ge": 32.0, "S": 18.0, "Te": 50.0}, "method": "One cell of this glass, which learned potentials quenched from the melt and DFT then relaxed. One cell's values scatter about the glass's. The melts were cooled under a load, which was chosen to bring six trial glasses near their measured densities. So fast a quench leaves more disorder than a real glass has, and the composition may really crystallise or unmix. VASP then calculated the cells in r²SCAN+rVV10 at one k-point, without spin. A cell counts as relaxed if no force is over 0.15 eV/Å. A learned potential proposes how the ions follow a strain or a field, and directions in which it slides are pinned. That can leave one cell's modulus a fifth too high. The moduli are Voigt's averages, an upper bound. Neighbours are counted within 0.4 Å of the sum of their covalent radii but not across four-membered rings, and their means are over the atoms. The mean bond length averages each kind of bond's median. The formation energy is from the elements' crystals and molecules, whose runs had their own cutoff and k-meshes, with no correction. The electrons' responses are plain r²SCAN's. The spectrum is of independent electrons on a finer mesh, with the empty bands raised by HSE06's shift. Tauc's line is fitted where α is 100,000 to 400,000 per cm. The index is at 1550 nm, from that spectrum alone. The index leaves out the defects' absorption, below the Tauc gap or under 0.25 eV in r²SCAN. A nearly gapless cell's index can be a fifth from the others'.", "check_against_measurements": {"summary": "Against measurements on chalcogenide films and glasses, this method's mean error, and its root-mean-square error in a change, were: density 3% low and 4% (32 cases, and 1 with no value); Young's modulus 14% low and 20% (32 cases); index 7% high and 11% (18 cases); dielectric constant κ 4% high and 24% (8 cases, and 2 with no value); Tauc gap 22% low and 29% (27 cases). Over amorphous materials of all sorts, they were 1% high and 2% for 50 bond lengths, and 1% high and 13% for 53 coordination numbers. Between like materials the Tauc gap did no better than predicting no change. There were too few cases to judge dielectric constant κ. No formation energy or thermal conductivity was compared.", "properties": {"density": {"bar": "met", "least_change_taken_as_resolved": "10%"}, "Young's modulus": {"bar": "missed, with an error in a change of 20%, against a bar of 13% and 44% for predicting no change", "least_change_taken_as_resolved": "22%"}, "refractive index": {"bar": "missed, with an error in a change of 11%, against a bar of 3.5% and 22% for predicting no change", "least_change_taken_as_resolved": "13%"}, "mean bond length": {"bar": "missed, with an error in a change of 2.7% among films, against a bar of 2% and 22% for predicting no change", "least_change_taken_as_resolved": "4%"}, "mean coordination number": {"bar": "missed, with an error in a change of 13% (15% among films), against a bar of 10% and 69% for predicting no change", "least_change_taken_as_resolved": "17%"}}, "failed": {"Tauc gap, between like materials": "an error in a change of 29%, against a bar of 9% and 24% for predicting no change"}}, "atoms_in_the_cell": {"Ge": 32, "S": 18, "Te": 50}, "density_g_per_cm3": 4.895, "youngs_modulus_gpa": 24.448, "mean_coordination": 2.66, "mean_bond_length_angstrom": 2.562, "formation_energy_ev_per_atom": -0.025, "bulk_modulus_gpa": 16.693, "shear_modulus_gpa": 9.733, "failures": [], "structure_from_the_learned_potential": {"cubic_cell_side_angstrom": 14.585, "positions_angstrom": {"Ge": [[8.437, 1.216, 0.681], [10.336, 13.055, 6.19], [2.195, 1.96, 4.28], [6.738, 8.039, 6.946], [4.049, 6.822, 9.241], [13.161, 5.622, 0.647], [10.939, 12.343, 2.994], [10.753, 7.109, 6.389], [12.502, 12.461, 7.458], [7.281, 5.907, 9.303], [13.256, 9.243, 7.853], [4.387, 10.738, 2.702], [3.845, 2.661, 9.895], [12.375, 9.886, 4.284], [9.976, 5.342, 1.593], [11.471, 0.861, 13.016], [1.869, 4.288, 1.148], [11.227, 8.588, 13.536], [2.143, 0.203, 7.688], [10.959, 5.483, 8.426], [5.334, 12.369, 10.122], [8.632, 12.494, 2.095], [11.863, 2.46, 5.275], [8.37, 1.163, 4.189], [3.607, 9.855, 11.815], [3.651, 13.693, 11.364], [3.271, 4.145, 6.626], [12.316, 1.459, 9.322], [7.771, 3.973, 2.2], [1.338, 0.767, 1.082], [8.817, 4.344, 5.842], [1.27, 7.224, 13.461]], "S": [[4.742, 10.207, 9.901], [9.799, 1.515, 2.461], [11.581, 4.092, 0.436], [6.119, 10.406, 3.962], [0.151, 5.279, 2.22], [8.182, 13.636, 0.234], [8.305, 7.756, 8.725], [11.037, 9.047, 7.539], [1.326, 2.938, 6.062], [6.566, 2.313, 1.096], [14.085, 5.842, 13.196], [7.194, 3.167, 4.346], [11.78, 13.799, 4.406], [12.531, 10.924, 2.262], [1.238, 2.594, 14.392], [10.746, 4.375, 4.56], [0.468, 1.122, 3.141], [5.827, 5.789, 7.572]], "Te": [[14.38, 6.933, 7.936], [2.557, 8.865, 2.794], [8.126, 6.265, 14.36], [3.346, 7.057, 4.795], [10.079, 6.895, 11.959], [2.681, 12.71, 3.428], [10.146, 14.582, 9.57], [5.684, 6.076, 11.349], [9.073, 4.082, 9.66], [6.407, 13.278, 7.925], [3.646, 3.641, 2.936], [7.132, 13.393, 4.052], [8.132, 9.984, 1.545], [9.613, 10.598, 13.837], [4.903, 11.516, 0.265], [2.534, 8.645, 6.882], [4.0, 11.041, 6.417], [13.34, 9.937, 12.767], [12.632, 7.286, 4.51], [4.952, 2.064, 7.59], [3.79, 0.02, 5.245], [2.312, 4.674, 9.19], [12.661, 3.581, 7.751], [13.838, 0.15, 7.544], [1.975, 0.937, 10.594], [8.502, 7.096, 4.983], [2.153, 12.108, 8.208], [8.488, 10.444, 10.667], [11.717, 7.705, 1.366], [9.268, 2.221, 13.066], [3.306, 5.973, 14.401], [13.127, 2.351, 11.63], [7.316, 12.681, 11.759], [9.582, 1.452, 6.493], [1.855, 8.083, 11.027], [12.426, 6.616, 10.262], [14.496, 13.515, 14.529], [0.497, 9.3, 0.247], [5.417, 3.136, 11.931], [2.064, 11.925, 12.341], [6.313, 6.143, 1.983], [11.299, 13.221, 11.669], [5.295, 9.06, 13.645], [13.105, 11.117, 9.657], [3.751, 14.362, 1.287], [12.216, 0.167, 0.858], [5.134, 0.386, 13.068], [8.205, 11.167, 7.921], [14.171, 10.934, 5.916], [9.946, 10.634, 4.804]]}}, "structure_relaxed_by_dft": {"cubic_cell_side_angstrom": 14.657, "positions_angstrom": {"Ge": [[8.433, 1.323, 0.679], [10.201, 13.159, 6.174], [2.143, 1.765, 4.382], [6.527, 7.969, 6.678], [4.054, 6.801, 9.192], [13.386, 5.647, 0.694], [10.97, 12.404, 3.056], [10.616, 7.228, 6.376], [12.336, 12.586, 7.589], [7.311, 5.911, 9.116], [13.217, 9.442, 8.007], [4.482, 10.728, 2.693], [3.826, 2.626, 9.809], [12.43, 9.982, 4.383], [10.146, 5.507, 1.609], [11.534, 1.031, 13.144], [1.958, 4.236, 1.323], [11.416, 8.592, 13.642], [1.936, 14.568, 7.823], [11.019, 5.601, 8.453], [5.348, 12.349, 10.134], [8.696, 12.629, 2.044], [11.79, 2.582, 5.282], [8.405, 1.246, 4.196], [3.747, 9.849, 11.911], [3.692, 13.699, 11.384], [3.188, 4.118, 6.485], [12.392, 1.554, 9.374], [7.719, 4.087, 2.159], [1.399, 0.666, 1.122], [8.753, 4.547, 5.777], [1.519, 7.194, 13.634]], "S": [[4.82, 10.166, 9.952], [9.811, 1.636, 2.45], [11.768, 4.197, 0.377], [6.149, 10.412, 4.009], [0.235, 5.268, 2.342], [8.308, 13.807, 0.18], [8.248, 7.769, 8.375], [11.043, 9.091, 7.741], [1.252, 2.817, 6.115], [6.508, 2.357, 1.051], [14.425, 5.79, 13.357], [7.177, 3.181, 4.339], [11.686, 13.948, 4.462], [12.673, 11.061, 2.392], [1.337, 2.571, 14.595], [10.737, 4.505, 4.55], [0.461, 0.908, 3.181], [5.782, 5.726, 7.441]], "Te": [[14.432, 7.175, 8.309], [2.711, 8.806, 2.673], [8.337, 6.504, 14.361], [3.805, 7.168, 4.595], [10.065, 6.89, 12.169], [2.796, 12.657, 3.541], [10.194, 0.106, 9.658], [5.784, 6.107, 11.228], [9.118, 4.14, 9.594], [6.4, 13.183, 7.91], [3.673, 3.427, 3.105], [7.204, 13.543, 4.023], [8.234, 10.092, 1.533], [9.792, 10.631, 13.913], [4.791, 11.608, 0.279], [2.42, 8.503, 6.659], [3.76, 10.991, 6.436], [13.572, 9.837, 12.726], [12.849, 7.441, 4.679], [4.981, 2.144, 7.533], [3.866, 14.601, 5.402], [2.299, 4.653, 9.15], [12.665, 3.626, 7.761], [13.806, 0.144, 7.533], [1.975, 0.823, 10.551], [8.132, 7.013, 4.465], [1.996, 11.922, 8.401], [8.63, 10.504, 10.858], [11.987, 7.773, 1.427], [9.346, 2.42, 13.204], [3.515, 5.855, 14.642], [13.163, 2.496, 11.681], [7.305, 12.729, 11.805], [9.534, 1.572, 6.529], [2.055, 7.994, 11.161], [12.606, 6.524, 10.376], [14.568, 13.616, 14.513], [0.667, 9.353, 0.181], [5.412, 3.092, 11.823], [2.13, 11.912, 12.389], [6.153, 6.33, 2.428], [11.239, 13.468, 11.839], [5.425, 9.132, 13.774], [13.087, 11.307, 9.82], [3.813, 14.397, 1.439], [12.338, 0.24, 0.856], [5.084, 0.42, 13.065], [8.268, 11.15, 8.048], [14.115, 11.111, 6.059], [9.964, 10.698, 4.873]]}}, "run_times": ["melt and quench on a learned NEP in LAMMPS, and an anneal on PET-MAD-S 1.6, 6 runs (100 atoms): 973 to 1,329 s each on 4 vCPUs (AMD EPYC).", "r²SCAN+rVV10 relaxation in VASP, 6 runs (100 atoms): 901 to 2,391 s each on 16 vCPUs (AMD EPYC).", "a step, with no result, 4 runs: 119 to 194 s each on 16 vCPUs (AMD EPYC).", "r²SCAN+rVV10 elastic constants in VASP, 6 runs (100 atoms): 951 to 1,457 s each on 16 vCPUs (AMD EPYC, Intel Xeon).", "HSE06 levels in VASP, 4 runs (100 atoms): 160 to 216 s each on 16 vCPUs (AMD EPYC, Intel Xeon).", "r²SCAN optical spectrum in VASP, 4 runs (100 atoms): 453 to 979 s each on 16 vCPUs (AMD EPYC, Intel Xeon)."]}